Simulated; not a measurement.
{"formula": "Nb10C7", "space_group": "C2/m", "property": "orbital make-up of the electronic states", "method": {"name": "r²SCAN, with Löwdin's projections of the states", "program": "our DFT code", "known_error": "In our tests on 61 crystals, our DFT code and VASP agreed within 0.05 eV on a centre and 1 point on a share nine times in ten, but another choice of orbitals often changes a share by 10 to 60% of itself, and typically moves a centre by 0.1 eV, or by 0.3 for an early metal's d and 0.7 for a metal's p."}, "notes": ["Our DFT code projects the states on free atoms' orbitals, made orthogonal by Löwdin's method, and our own script averages over energy, so counts and shares are approximate.", "A shell's centre is the mean energy of the middle 80% of its filled states, over all its element's atoms, and its marks are the means around their 10% and 90% points. Its count includes its share of the bonds, so a formally empty shell has one too.", "Energies are from the Fermi level, and states are counted down to −17 eV. A shell may have gaps between its marks, so its centre is a mean and needn't be a level. Weight in a distant band can pull a mark far out, and the centre too.", "Densities of states are of both spins, and are converged to about 5%, except beside narrow peaks and in dips. Those at the Fermi level are averaged over about 0.1 eV, so beside a steep edge they take in its tail.", "The rest of the states lies in shells that aren't named, such as most elements' outer s, or in no orbital, as between the atoms. Most metals' empty p shells aren't projected on, so their neighbours' counts and shares take in part of that weight."], "values": {"filled_shells": {"Nb 4d": {"electrons_per_atom": 4.0, "centre_eV": -3.33, "lower_mark_eV": null, "upper_mark_eV": -0.6}, "C 2p": {"electrons_per_atom": 3.2, "centre_eV": -4.42, "lower_mark_eV": -6.0, "upper_mark_eV": -2.5}}, "states_at_the_fermi_level_per_eV_per_atom": 0.34, "mean_states_per_eV_per_atom_in_ranges_from_the_fermi_level": {"−1.5 to 0 eV": 0.45, "−0.3 to 0 eV": 0.41, "0 to 0.3 eV": 0.41, "0 to 1.5 eV": 0.43}, "shares_at_the_fermi_level_percent": {"Nb 4d": 87, "C 2p": 9, "the rest": 4}, "states_at_the_fermi_level_per_eV_per_atom_of_its_element": {"Nb 4d": 0.51, "C 2p": 0.072}}, "structure": {"cell": {"a": 5.471, "b": 15.65, "c": 5.486, "beta": 109.6}, "sites": [["Nb", "4i", 0.2354, 0, 0.7645], ["Nb", "8j", 0.2436, 0.3043, 0.2692], ["Nb", "8j", 0.249, 0.1024, 0.24], ["C", "2a", 0, 0, 0], ["C", "4g", 0, 0.3992, 0], ["C", "4h", 0, 0.1011, 0.5], ["C", "4h", 0, 0.3006, 0.5]], "relaxed_in": "r²SCAN", "starting_structure": "a calculated one from the Materials Project"}, "ground_state": {"method": "r²SCAN", "program": "our DFT code", "energy_above_hull_meV_per_atom": 46, "magnetic_order": "none"}, "notes_on_the_results": {"notes": ["Part of Nb 4d lies far down, among the s bands, which pull its lower mark down to −8.4 eV, so that isn't given as a value.", "Within 1.5 eV of the Fermi level the density of states, per eV and atom and averaged over about 0.1 eV, is highest (0.54) at −1.30 eV. Within 1.5 eV of the Fermi level it is lowest (0.34) at the Fermi level."]}, "run_times": {"this_property": ["Our DFT code, r²SCAN single point with density of states (17 atoms, 7×7×7 k-mesh, 2,548-point k-mesh for the density of states): 98 s on 16 vCPUs (AMD EPYC)."]}}